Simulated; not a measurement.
{"formula": "PH4Br", "space_group": "P4/nmm", "property": "spin–orbit splittings at the band edges", "method": {"name": "r²SCAN with spin–orbit coupling", "program": "dft", "known_error": "In our tests on 11 semiconductors with no atom heavier than tellurium, r²SCAN's split-off energies were typically 5% under the measured ones (in Carrier and Wei, arXiv:cond-mat/0403409), while its gaps are usually too narrow, and its spin splittings have had only one test against measurement (Sakano et al., arXiv:1205.3005)."}, "notes": ["The bands, and so the gap, were made self-consistent with spin–orbit coupling, with no atom moved.", "The crystal has an inversion, which with time reversal keeps every level twofold, so no band's spins are split.", "The remaining notes are on the crystal's structure and ground state.", "In a crystal of molecules, the gap in r²SCAN+rVV10 was typically 35 to 45% narrower than by G₀W₀ in our tests."], "caution": "Some of these results are doubtful; see the notes after them.", "values": {"r²SCAN_gap_without_the_coupling_eV": 4.62, "r²SCAN_gap_with_the_coupling_eV": 4.47, "valence_top_at": "Γ", "conduction_bottom_at": "A", "valence_spin_splitting_meV": 0, "valence_spin_splitting_coefficient_α_eV_Å": 0, "conduction_spin_splitting_meV": 0, "conduction_spin_splitting_coefficient_α_eV_Å": 0}, "structure": {"origin_choice": 2, "cell": {"a": 5.921, "c": 4.353}, "sites": [["P", "2a", 0.75, 0.25, 0], ["H", "8i", 0.25, 0.5579, 0.1895], ["Br", "2c", 0.25, 0.25, 0.6145]], "relaxed_in": "r²SCAN+rVV10", "starting_structure": "a calculated one from the Materials Project"}, "ground_state": {"method": "r²SCAN+rVV10", "program": "dft", "energy_above_hull_meV_per_atom": 0, "magnetic_order": "none"}, "notes_on_the_results": {"notes": ["Without the coupling, the valence edge at Γ has three levels within 125 meV. With it, the second pair of levels there lies 75 meV lower than the first, and the third 223 meV lower. The closest fit to one threefold level has a split-off energy of 149 meV. That doesn't count as a value, since without the coupling another level lies only 77 meV beyond them, and may be among those pairs.", "Without the coupling, the conduction edge isn't a threefold level that lies clear of the other bands, so it gets no split-off energy."]}, "run_times": {"this_property": ["r²SCAN single point, 2 runs (12 atoms): 3 s (54 k-points) and 7 s (250 k-points) on 4 vCPUs (AMD EPYC).", "r²SCAN single point with band energies, 2 runs (12 atoms, 54 k-points): 6 s (bands at 6 k-points) and 8 s (bands at 66 k-points) on 4 vCPUs (AMD EPYC).", "r²SCAN+SOC single point with band energies (12 atoms, 54 k-points, with a search for the band edges over many further k-points): 5 s on 16 vCPUs (AMD EPYC).", "Together these used 2.9 vCPU-minutes."]}}